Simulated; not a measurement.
{"material": "amorphous SiO₂/largely crystalline HfO₂ with an oxide layer of 75% Gd and 25% Dy", "family": "dipole layers between amorphous silica and largely crystalline hafnia", "design": {"dopant": "Dy", "codopant": "Gd", "share": 75}, "added_cations_1e14_per_cm2": {"Dy": 1.81, "Gd": 5.44}, "method": "Learned potentials made this structure. NEP89 quenched the two films, and PET-MAD relaxed them, and then, with every mass set to 25 u, melted the middle of the stack at 5000 K, held it at 3200 K for 4.5 ps, cooled it to 1400 K in 9 ps and then to 100 K, and relaxed it. r²SCAN in VASP at 420 eV (PAW, Γ point, dipole correction) then relaxed it for up to 12 steps, towards 0.12 eV/Å. Atoms tagged 0 stayed where the potentials put them, and those tagged 2 moved as one body. A threshold shift is the vacuum step of a blank, which is the same stack with a layer of HfO₂, less this stack's. The learned potential is poor for open 4f shells, so it melted Y in place of Dy, and only the DFT relaxation tells the two apart. There Dy is trivalent, with its 4f electrons held in the core, so their levels are left out of the gap. The learned potential is poor for open 4f shells, so it melted Y in place of Gd, and only the DFT relaxation tells the two apart. There Gd is trivalent, with its 4f electrons held in the core, so their levels are left out of the gap. Our DFT code has no PAW file of Eu, Gd or Yb with 4f in the core, so VASP calculated these cells. The undoped ones are our DFT code's.", "check_against_measurements": "This method missed its check: for six elements, differences between mean shifts were 0.32 V off, where 0.25 was allowed and predicting no change gives 0.44. That supports a large change's direction, and not its size. The other quantities are unchecked. Measured with Dy alone, in other stacks: about −0.25 V from a 1 nm cap, of which an unknown share reached the interface (Van Elshocht et al., Journal of Vacuum Science and Technology B 27, 209, 2009). Measured with Gd alone, in other stacks: about −0.35 V from a cap of unknown dose, though +0.11 V without the gate's silicon overlayer (Caraveo-Frescas et al., Applied Physics Letters, 2012).", "limits": "There is no silicon channel, gate metal or fixed charge, and the layer was put at the interface by hand. The potentials have no explicit long-range electrostatics. PET-MAD's energies favour large dipoles more than r²SCAN's do, so it probably exaggerates differences between layers. The slab's free faces can set its gap. The melt's height is fixed by an assumed volume for each oxide, which the added thickness mostly repeats.", "note": "This is one small glass. Its step scatters from glass to glass by 0.6 to 1.2 V, depending on the layer, so only the mean of many is a prediction. A state's shares are of its weight inside VASP's PAW spheres, and another division would give other shares.", "caution": "Some of these results are doubtful; see the notes after them.", "zero_of_the_shifts": "The blank only adds HfO₂ to HfO₂, which should shift nothing, yet its vacuum step lies 0.26 ± 0.05 V from that of the stack with no layer, for an unknown cause. So the zero of these shifts is unsure by about that much, and those from the blank were mostly more negative than the measured ones.", "threshold_shift_of_all_cells_V": {"mean": -0.475, "standard_error": 0.069, "cells": 128, "mean_from_the_stack_with_no_layer": -0.21}, "r2SCAN": {"vacuum_step_hafnia_less_silica_eV": -1.603, "slab_gap_eV": 4.294, "highest_filled_state_shares": {"O": 0.95, "Si": 0.0, "Hf": 0.01, "Gd": 0.03, "Dy": 0.0}, "lowest_empty_state_shares": {"O": 0.15, "Si": 0.0, "Hf": 0.83, "Gd": 0.02, "Dy": 0.0}, "threshold_shift_V": 0.142, "largest_force_left_eV_per_angstrom": 0.229, "dopants": {"Dy": {"effective_coordination_number": 5.08, "oxygen_bond_angstrom": 2.222, "share_of_its_oxygens_on_Si": 0.9, "share_of_its_oxygens_on_Hf": 0.1}, "Gd": {"effective_coordination_number": 5.25, "oxygen_bond_angstrom": 2.279, "share_of_its_oxygens_on_Si": 0.58, "share_of_its_oxygens_on_Hf": 0.46}}, "Si_O_Si_bridges": 39, "oxygens_on_one_Si": 18, "O_O_bonds": 0}, "structure_from_the_learned_potentials": {"cell_angstrom": [10.5, 10.5, 29.0], "elements": "O Si O O O O O O O O O O O Si Si Si O O Si Si O O O O Si Si O Si Si O Si O Si O O O O Si O Si Si O O O Si O O O O O Si O O O O O O O Si O Si O Si O O Si Si Si Si O O O Hf O O Hf Hf O O O O O O O O O O O O Hf O O O Hf O Hf O O O O O O Hf O Hf O O Hf Hf Hf O O Hf O O O Hf Hf O O O O Hf O Hf Hf O Hf O Hf O Hf O O Hf Hf O O O Hf O O O Hf O O Gd Dy Gd O Gd Dy O O Gd Gd O O O O O Gd O O", "tags": "01100111000100001100110111110001100100111000001010010110000111100011001111121122222111212221111211212221112211212222112211212122112221122211121211111111111111111111", "positions_angstrom": [[9.02, 7.674, 5.945], [8.066, 9.672, 11.436], [3.473, 7.099, 10.508], [6.569, 7.898, 8.555], [5.704, 0.952, 7.597], [9.499, 10.298, 11.814], [5.45, 8.261, 11.689], [2.697, 1.896, 9.333], [7.184, 9.766, 6.008], [5.627, 4.313, 5.379], [6.888, 3.154, 7.264], [1.105, 4.418, 12.315], [9.786, 10.264, 5.905], [10.114, 6.482, 6.283], [3.222, 9.884, 6.226], [6.782, 3.162, 5.636], [0.864, 1.697, 12.475], [5.778, 6.028, 10.297], [4.653, 4.762, 6.645], [9.652, 3.538, 5.92], [4.559, 5.994, 12.693], [1.091, 6.25, 10.415], [3.261, 10.345, 7.778], [5.242, 2.761, 9.621], [4.83, 6.833, 11.327], [2.471, 6.2, 9.627], [2.038, 10.051, 10.165], [9.301, 6.371, 13.812], [9.175, 4.836, 8.542], [6.327, 1.685, 5.145], [5.993, 0.391, 6.073], [7.309, 10.271, 10.07], [10.429, 0.454, 12.966], [0.166, 2.249, 5.778], [3.303, 5.57, 6.22], [7.709, 6.515, 13.967], [5.41, 5.811, 7.611], [2.508, 6.942, 6.638], [4.431, 10.392, 12.906], [5.66, 2.649, 15.509], [7.701, 8.882, 9.234], [2.224, 7.022, 8.23], [3.272, 8.268, 6.145], [9.987, 6.098, 7.875], [8.67, 9.215, 6.436], [1.891, 0.118, 5.604], [8.322, 8.235, 10.627], [4.352, 3.371, 7.482], [7.013, 2.982, 16.419], [10.084, 5.055, 5.473], [0.534, 0.724, 6.308], [9.802, 4.501, 10.046], [1.067, 7.062, 5.926], [9.466, 1.156, 14.072], [5.43, 3.553, 18.547], [8.748, 9.251, 8.057], [8.274, 3.358, 5.064], [9.363, 3.619, 7.503], [5.638, 2.512, 8.07], [3.553, 2.784, 11.546], [5.563, 9.269, 12.96], [3.926, 5.525, 16.084], [0.144, 5.267, 11.277], [4.597, 10.316, 5.505], [0.81, 0.624, 7.937], [6.348, 6.304, 8.811], [3.626, 3.089, 9.936], [3.187, 4.13, 16.317], [2.168, 0.381, 8.827], [7.698, 5.417, 8.806], [7.134, 9.798, 12.773], [3.078, 4.63, 9.618], [0.102, 7.553, 18.857], [7.165, 9.166, 16.506], [7.091, 8.873, 20.179], [1.891, 0.781, 23.503], [1.847, 10.352, 19.818], [0.161, 6.18, 20.27], [3.64, 7.18, 23.935], [3.64, 9.987, 23.876], [7.139, 9.989, 23.883], [7.142, 1.93, 23.934], [3.641, 4.738, 23.881], [7.073, 0.899, 20.033], [7.207, 3.647, 20.342], [3.548, 8.845, 20.113], [8.881, 4.784, 21.927], [2.061, 1.197, 18.116], [8.89, 7.506, 22.12], [8.89, 0.784, 23.506], [5.389, 10.032, 21.922], [5.324, 0.864, 18.1], [8.996, 8.748, 18.376], [5.377, 10.068, 19.77], [0.101, 8.933, 20.376], [1.891, 6.032, 23.508], [9.21, 6.192, 18.088], [8.534, 0.955, 17.916], [8.88, 10.033, 21.922], [10.482, 0.002, 16.366], [7.139, 4.74, 23.889], [5.39, 4.784, 21.926], [5.392, 0.783, 23.507], [7.054, 6.143, 19.541], [5.461, 5.02, 19.885], [1.611, 8.94, 18.362], [3.641, 1.928, 23.933], [0.142, 3.369, 22.408], [0.084, 1.533, 17.615], [1.875, 4.917, 19.708], [1.888, 4.78, 21.925], [6.887, 6.234, 16.681], [3.643, 8.618, 22.405], [1.892, 2.253, 22.116], [5.391, 7.505, 22.122], [1.888, 10.029, 21.92], [3.295, 7.731, 18.262], [8.978, 4.928, 19.826], [0.139, 9.988, 23.873], [0.142, 7.18, 23.933], [2.279, 3.75, 14.99], [0.018, 0.834, 19.628], [0.141, 8.617, 22.404], [3.677, 0.862, 20.081], [7.141, 3.374, 22.41], [8.783, 10.212, 19.785], [7.142, 7.182, 23.936], [3.642, 3.369, 22.407], [2.501, 3.892, 17.82], [7.114, 2.37, 18.628], [0.143, 1.929, 23.932], [8.89, 6.034, 23.511], [5.393, 2.256, 22.122], [10.198, 2.918, 16.282], [7.273, 7.663, 17.998], [5.392, 6.033, 23.512], [8.891, 2.257, 22.119], [0.14, 4.738, 23.879], [8.739, 3.564, 18.382], [3.761, 2.271, 18.604], [3.486, 3.594, 20.254], [1.891, 7.503, 22.118], [3.845, 6.112, 19.486], [7.14, 8.622, 22.408], [5.412, 8.454, 14.362], [5.29, 8.51, 18.215], [5.089, 9.737, 16.181], [2.711, 0.599, 11.871], [3.354, 4.249, 13.08], [5.956, 1.068, 15.209], [5.761, 6.25, 14.748], [0.268, 3.162, 14.142], [10.203, 7.471, 14.637], [3.188, 8.564, 16.365], [1.114, 8.905, 15.395], [8.196, 0.416, 15.748], [0.261, 3.714, 20.149], [1.68, 6.408, 18.199], [1.115, 9.943, 13.493], [5.36, 3.738, 14.345], [9.685, 6.157, 12.234], [8.591, 4.693, 16.486], [9.601, 4.91, 14.55], [4.217, 2.755, 16.411]]}, "structure_after_r2SCAN": {"cell_angstrom": [10.5, 10.5, 29.0], "elements": "O Si O O O O O O O O O O O Si Si Si O O Si Si O O O O Si Si O Si Si O Si O Si O O O O Si O Si Si O O O Si O O O O O Si O O O O O O O Si O Si O Si O O Si Si Si Si O O O Hf O O Hf Hf O O O O O O O O O O O O Hf O O O Hf O Hf O O O O O O Hf O Hf O O Hf Hf Hf O O Hf O O O Hf Hf O O O O Hf O Hf Hf O Hf O Hf O Hf O O Hf Hf O O O Hf O O O Hf O O Gd Dy Gd O Gd Dy O O Gd Gd O O O O O Gd O O", "tags": "01100111000100001100110111110001100100111000001010010110000111100011001111121122222111212221111211212221112211212222112211212122112221122211121211111111111111111111", "positions_angstrom": [[9.02, 7.674, 5.945], [8.015, 9.711, 11.39], [3.416, 7.149, 10.468], [6.569, 7.898, 8.555], [5.704, 0.952, 7.597], [9.455, 10.349, 11.689], [5.451, 8.277, 11.595], [2.702, 1.899, 9.313], [7.184, 9.766, 6.008], [5.627, 4.313, 5.379], [6.888, 3.154, 7.264], [0.936, 4.503, 12.284], [9.786, 10.264, 5.905], [10.114, 6.482, 6.283], [3.222, 9.884, 6.226], [6.782, 3.162, 5.636], [0.759, 1.794, 12.35], [5.728, 6.024, 10.272], [4.653, 4.762, 6.645], [9.652, 3.538, 5.92], [4.438, 6.048, 12.614], [1.009, 6.327, 10.422], [3.261, 10.345, 7.778], [5.226, 2.784, 9.62], [4.774, 6.868, 11.263], [2.399, 6.231, 9.636], [2.015, 10.064, 10.169], [9.168, 6.449, 13.801], [9.175, 4.836, 8.542], [6.327, 1.685, 5.145], [5.993, 0.391, 6.073], [7.242, 10.282, 10.026], [10.342, 0.543, 12.843], [0.166, 2.249, 5.778], [3.303, 5.57, 6.22], [7.59, 6.248, 14.163], [5.41, 5.811, 7.611], [2.508, 6.942, 6.638], [4.372, 10.418, 12.788], [5.365, 2.705, 15.38], [7.681, 8.894, 9.214], [2.224, 7.022, 8.23], [3.272, 8.268, 6.145], [9.987, 6.098, 7.875], [8.67, 9.215, 6.436], [1.891, 0.118, 5.604], [8.294, 8.263, 10.617], [4.352, 3.371, 7.482], [6.677, 3.088, 16.301], [10.084, 5.055, 5.473], [0.534, 0.724, 6.308], [9.758, 4.518, 10.047], [1.067, 7.062, 5.926], [9.306, 1.206, 13.899], [5.068, 3.614, 18.384], [8.748, 9.251, 8.057], [8.274, 3.358, 5.064], [9.363, 3.619, 7.503], [5.638, 2.512, 8.07], [3.488, 2.813, 11.523], [5.5, 9.298, 12.854], [3.536, 5.521, 15.834], [0.012, 5.362, 11.256], [4.597, 10.316, 5.505], [0.81, 0.624, 7.937], [6.348, 6.304, 8.811], [3.603, 3.112, 9.918], [2.848, 4.117, 16.149], [2.168, 0.381, 8.827], [7.698, 5.417, 8.806], [7.085, 9.827, 12.736], [3.009, 4.652, 9.645], [-0.238, 7.626, 18.674], [6.873, 9.23, 16.403], [6.746, 8.951, 19.973], [1.526, 0.864, 23.281], [1.486, 10.409, 19.598], [-0.217, 6.241, 20.072], [3.275, 7.263, 23.712], [3.275, 10.07, 23.653], [6.774, 10.072, 23.661], [6.777, 2.014, 23.711], [3.276, 4.821, 23.658], [6.715, 0.971, 19.829], [6.851, 3.719, 20.137], [3.156, 8.915, 19.913], [8.516, 4.867, 21.705], [1.69, 1.294, 17.981], [8.524, 7.589, 21.897], [8.525, 0.867, 23.283], [5.024, 10.115, 21.7], [4.976, 0.952, 17.932], [8.675, 8.843, 18.223], [5.026, 10.167, 19.576], [-0.206, 9.003, 20.166], [1.526, 6.115, 23.285], [8.843, 6.312, 17.905], [8.204, 1.058, 17.768], [8.515, 10.116, 21.699], [10.195, 0.179, 16.297], [6.774, 4.823, 23.666], [5.025, 4.867, 21.704], [5.027, 0.866, 23.285], [6.748, 6.217, 19.448], [5.131, 5.096, 19.681], [1.261, 9.011, 18.1], [3.275, 2.011, 23.711], [-0.224, 3.452, 22.185], [-0.289, 1.73, 17.525], [1.508, 4.976, 19.517], [1.523, 4.863, 21.703], [6.42, 6.309, 16.703], [3.278, 8.701, 22.182], [1.526, 2.336, 21.894], [5.026, 7.588, 21.9], [1.523, 10.112, 21.698], [2.966, 7.794, 18.1], [8.594, 5.04, 19.616], [-0.227, 10.071, 23.651], [-0.224, 7.263, 23.711], [1.993, 3.635, 14.841], [-0.337, 0.904, 19.481], [-0.224, 8.7, 22.181], [3.324, 0.915, 19.894], [6.776, 3.457, 22.188], [8.434, 10.314, 19.586], [6.777, 7.265, 23.714], [3.276, 3.452, 22.185], [2.14, 3.928, 17.636], [6.77, 2.467, 18.437], [-0.223, 2.012, 23.71], [8.524, 6.117, 23.288], [5.028, 2.339, 21.899], [9.74, 2.951, 16.072], [6.927, 7.782, 17.908], [5.027, 6.116, 23.289], [8.526, 2.34, 21.897], [-0.226, 4.821, 23.656], [8.402, 3.661, 18.2], [3.411, 2.328, 18.447], [3.122, 3.671, 20.059], [1.526, 7.586, 21.896], [3.536, 6.178, 19.258], [6.775, 8.706, 22.185], [5.307, 8.474, 14.24], [4.946, 8.615, 18.084], [4.808, 9.807, 16.019], [2.63, 0.673, 11.837], [3.123, 4.338, 12.984], [5.701, 1.148, 15.06], [5.459, 6.263, 14.713], [0.018, 3.223, 14.021], [9.837, 7.778, 14.474], [2.948, 8.542, 16.196], [0.863, 9.049, 15.374], [7.977, 0.474, 15.566], [-0.072, 3.772, 19.904], [1.346, 6.478, 18.051], [1.038, 10.083, 13.444], [5.084, 3.792, 14.222], [9.484, 6.204, 12.204], [8.255, 4.851, 16.244], [9.761, 5.151, 14.606], [3.914, 2.78, 16.274]]}, "notes_on_the_results": {"known_limit": "Where our DFT code holds a lanthanide's 4f shell in the core, it uses pslibrary's PAW files with an added f projector. That projector was set by agreement with VASP, so a repeat in VASP isn't wholly independent. "}, "run_times": ["melt and quench of 2 cells with the learned potential PET-MAD, 64 runs (164 atoms): 1,963 to 4,196 s each on 4 vCPUs (AMD EPYC, Intel Xeon).", "r²SCAN relaxation in VASP, 128 runs (164 atoms): 984 to 3,728 s each on 16 vCPUs (AMD EPYC, Intel Xeon).", "HSE06 single point in VASP, 4 runs (164 atoms): 1,331 to 1,927 s each on 16 vCPUs (AMD EPYC, Intel Xeon)."]}